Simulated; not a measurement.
{"formula": "K3Cu3Th2S7", "space_group": "Cmcm", "property": "relaxed structure and formation energy", "method": {"name": "r²SCAN", "program": "our DFT code", "known_error": "On compounds other than oxides and halides in our tests, it missed measured formation enthalpies by 0.06 eV per atom and volumes by 1.6% on average. Its competing phases and elements may have used any of our builds. Put on one zero, their energies agreed within 0.13 meV per atom in nine of ten, but about one magnetic run in fifty ended in another state."}, "notes": ["The values with spin–orbit coupling rest on a further run, with no atom moved. All the others leave it out. In our tests on ThN and ThTe, the coupling raised the formation energy by 0.01 eV per atom in our DFT code, but by 0.06 and 0.03 in VASP.", "The hull is built from a list of measured and predicted phases of these elements, in the same method. Most of those were relaxed by a learned potential and then loosely by DFT, which in a few left the potential's cell as it was.", "In our tests the cohesive energies of 22 transition metals missed by 0.4 eV per atom on average, and a compound carries its elements' errors in proportion.", "In our tests the cohesive energies of Th to Cm missed by up to 1 eV per atom.", "A label such as K1 counts that element's sites, in the structure's order.", "The formation energy is relative to bcc K, fcc Cu, fcc Th and orthorhombic S₈.", "Our list of phases has no other structure of this formula, so none was compared.", "The relaxed crystal is itself among the listed phases, one from the Materials Project.", "Thorium has no stable isotope, so this crystal is radioactive.", "r²SCAN puts Cu's and Ag's filled d levels too high, so such a compound's gap is typically 0.6 to 1.1 eV too narrow, and can close."], "values": {"formation_energy_eV_per_atom": -1.535, "energy_above_hull_meV_per_atom": 0, "cohesive_energy_eV_per_atom": 4.65, "band_gap_eV": 1.61, "gap_is_direct": true, "least_direct_gap_eV": 1.61, "density_g_per_cm3": 4.66, "volume_Å3_per_atom": 23.67, "magnetic_order": "none", "formation_energy_with_spin_orbit_eV_per_atom": -1.533, "band_gap_with_spin_orbit_eV": 1.6, "least_direct_gap_with_spin_orbit_eV": 1.6, "dimensions_of_bonding": 3, "is_polar": false, "nearest_neighbours_Å": {"Cu–S": 2.32, "Th–S": 2.77, "K–S": 3.14}, "neighbours": {"K1": "8 S (2 at 3.26, 4 at 3.38 and 2 at 3.60 Å)", "K2": "7 S at 3.14 to 3.44 Å and 1 K at 3.32 Å", "Cu1": "4 S (2 at 2.32 and 2 at 2.41 Å) and 4 Th at 3.39 Å [CuS₄ tetrahedron, angles 108 to 115°]", "Cu2": "4 S (1 at 2.34, 1 at 2.41 and 2 at 2.44 Å), 2 Cu at 2.76 Å and 2 Th at 3.35 Å [CuS₄ tetrahedron, angles 106 to 113°]", "Th": "6 S (2 at 2.77, 1 at 2.79 and 3 at 2.80 Å) and 4 Cu (2 at 3.35 and 2 at 3.39 Å) [ThS₆ octahedron, angles 86 to 96°]", "S1": "2 Cu at 2.41 Å (115° apart), 2 Th at 2.80 Å and 2 K at 3.26 Å", "S2": "3 Cu (1 at 2.41 and 2 at 2.44 Å), 1 Th at 2.79 Å and 4 K (2 at 3.37 and 2 at 3.44 Å)", "S3": "1 Cu at 2.34 Å, 2 Th at 2.77 Å and 3 K (2 at 3.14 and 1 at 3.60 Å)", "S4": "1 Cu at 2.32 Å, 2 Th at 2.80 Å and 3 K (1 at 3.16 and 2 at 3.38 Å)"}, "shortest_distances_of_other_pairs_Å": {"K–Cu": 3.65}, "lowest_mixture_of_other_formulas": [{"formula": "KCuThS3", "space_group": "Cmcm", "share_of_atoms": 0.7, "formation_energy_eV_per_atom": -1.693, "structure_is_from": "the Materials Project"}, {"formula": "K3Cu4S4", "space_group": "Pbam", "share_of_atoms": 0.183, "formation_energy_eV_per_atom": -0.815, "structure_is_from": "the Materials Project"}, {"formula": "K2ThS3", "space_group": "C2/m", "share_of_atoms": 0.1, "formation_energy_eV_per_atom": -1.989, "structure_is_from": "Alexandria"}, {"formula": "Cu", "share_of_atoms": 0.017}], "energy_above_that_mixture_meV_per_atom": -1}, "measured": ["Measured at an unlisted temperature, in space group Pbcn: a = 4.051 Å, b = 14.023 Å and c = 24.633 Å (Selby et al., Inorganic Chemistry, 2005; COD 4309517). The relaxed volume is 1.5% larger. The relaxed crystal is more symmetric than the measured one: its cell's shape differs by strains of up to 0.6%, and its atoms are displaced by up to 0.07 Å. The measured crystal has twice as many atoms in its primitive cell.", "The measured optical gap is 2.49 eV, at an unstated temperature, by optical spectroscopy, taken here to be of the form with space group Cmcm (Selby et al., Inorganic Chemistry, 2005).", "Measured on K3Th2Cu3S7 (Pbcn): volume 23.32 Å³/atom (273 K, diffraction)."], "structure": {"cell": {"a": 4.057, "b": 14.174, "c": 24.697}, "sites": [["K", "4c", 0, 0.0692, 0.25], ["K", "8f", 0, 0.4541, 0.5619], ["Cu", "4c", 0, 0.3416, 0.25], ["Cu", "8f", 0, 0.2626, 0.037], ["Th", "8f", 0, 0.1905, 0.6418], ["S", "4c", 0, 0.7495, 0.25], ["S", "8f", 0, 0.1427, 0.532], ["S", "8f", 0, 0.1818, 0.1196], ["S", "8f", 0, 0.4345, 0.1728]], "relaxed_in": "r²SCAN", "before_relaxation": {"source": "a measured one from the Crystallography Open Database", "space_group": "Pbcn", "cell": {"a": 4.051, "b": 14.023, "c": 24.633}, "sites": [["K", "4c", 0, 0.0706, 0.25], ["K", "8d", 0.009, 0.4541, 0.5615], ["Cu", "4c", 0, 0.3405, 0.25], ["Cu", "8d", 0.002, 0.2639, 0.4624], ["Th", "8d", 0.0005, 0.1906, 0.8579], ["S", "4c", 0, 0.7458, 0.25], ["S", "8d", 0.004, 0.1382, 0.9672], ["S", "8d", 0.005, 0.1801, 0.3797], ["S", "8d", 0.011, 0.4353, 0.3278]]}}, "notes_on_the_results": {"notes": ["DFT reaches this structure both by itself and after a learned potential has taken the relaxation's first steps. No distortion of lower symmetry was looked for, except any that an order of spins or orbitals brings, so the crystal may be unstable against one.", "The crystal's relaxation began in space group Pbcn with 60 atoms in the primitive cell, and ended within 0.03 Å of the higher symmetry of space group Cmcm.", "Through its 4 S, Cu1 shares edges with 4 Th, and corners with 2 Cu (Cu–S–Cu 115°). Through its 4 S, Cu2 shares edges with 2 Cu and 2 Th, and corners with 2 Cu (Cu–S–Cu 113°) and 1 Th. Through its 6 S, Th shares edges with 4 Cu and 2 Th, and corners with 1 Cu and 1 Th (Th–S–Th 145°). That count leaves out K.", "No moments survive from a start with parallel spins.", "The band gap is direct, at the zone-boundary point k = (0, 1, 0). Here k is in the reciprocal axes of the conventional cell."]}, "run_times": {"relaxation_and_ground_state": ["The learned potential PET-MAD, first guess at the structure, which DFT may not use (60 atoms): 14 s on 4 vCPUs (AMD EPYC).", "Our DFT code, r²SCAN single point, 4 runs: from 14 s (30 atoms, 20 k-points, spin-polarised) to 55 s (60 atoms, 10 k-points, spin-polarised) on 16 vCPUs (Intel Xeon), summing to 2.2 min.", "Our DFT code, r²SCAN single point (30 atoms, 15 k-points): 20 s on 4 vCPUs (Intel Xeon).", "Our DFT code, r²SCAN relaxation, 4 runs: from 10 s (30 atoms, 20 k-points, 2 steps) to 47 s (60 atoms, 10 k-points, 7 steps) on 16 vCPUs (Intel Xeon), summing to 2.1 min.", "Our DFT code, r²SCAN single point with band energies, 3 runs (30 atoms, 20 k-points): from 8 s (bands at 7 k-points) to 43 s (bands at 44 k-points) on 16 vCPUs, summing to 70 s.", "Our DFT code, r²SCAN+SOC single point with band energies (30 atoms, 15 k-points, bands at 9 k-points): 33 s on 16 vCPUs (Intel Xeon).", "Together these used 98 vCPU-minutes."]}}